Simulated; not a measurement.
{"formula": "BiIn2GaS6", "space_group": "P2_1/m", "property": "lattice thermal conductivity", "of": {"temperature_K": 300}, "method": {"name": "the phonons' Boltzmann equation with three-phonon, four-phonon and isotope scattering, and wave-like tunnelling between branches, on forces from r²SCAN+rVV10", "program": "The DFT code, phono3py 4.13 and FourPhonon 1.3, with our own scripts for the force constants", "known_error": "In our test of r²SCAN+rVV10 near 300 K on 14 crystals of layers or chains, and none of molecules, it was typically a factor of 1.4 from the measured value, and mostly too high."}, "notes": ["The crystal is taken as perfectly ordered, and any mixing of its elements on one kind of site, as in a solid solution, would usually lower the conductivity, and greatly if their masses differ widely.", "The conductivity is a mean over directions, for the perfect lattice as it is at 0 K, whether or not that survives to this temperature.", "The force constants were fitted to the forces in 70 randomly displaced supercells, with Born charges found by perturbation theory with r²SCAN.", "Across weak bonds the value is the least sure: in three layered crystals, other random supercells moved it by 11 to 24%, and the ratio of the best direction to the worst by up to 37%.", "The strongest bonds set the cubic forces' share, which says little of a loosely held atom.", "The carriers' medians are weighted by the heat that each mode carries, and that of the free path needn't be the product of the other two. These medians follow whichever modes still carry the heat, so more scattering can raise them.", "The carriers' speed along a direction is only its part that way, and the figures that name no direction are of the mean.", "Branches are counted from the lowest at each wavevector.", "The phonons' mesh has 325 wavevectors, and a listed mode's share of the heat is that of all its equivalent wavevectors together. The modes nearest Γ also stand for the longer waves that the mesh misses, so their shares, and those of the lowest frequencies, depend on the mesh.", "Tunnelling between branches is in the conductivity, and is left out of the shares of the heat and of the medians.", "The grains' walls are taken to scatter every phonon. The values by axis within one grain have the bulk crystal's tunnelling.", "An element's sites are numbered in the order in which the structure lists them.", "Wavevectors q are in the reciprocal axes of the conventional cell.", "The vibrations are calculated without spin–orbit coupling, which can shift them with such heavy atoms.", "The remaining notes are on the crystal's structure and ground state.", "Without spin–orbit coupling, the gap in r²SCAN+rVV10 of a compound of Pb, Bi or Po can be far wider than the real one, as it is in PbTe and Bi₂Te₃.", "With spin–orbit coupling a gap in r²SCAN+rVV10 is usually too narrow, so it needn't be nearer the real one than the gap without."], "values": {"conductivity_W_per_m_K": 2.1, "conductivity_by_axis_W_per_m_K": {"a": 1.3, "b": 3.6, "c": 1.4}, "principal_conductivities_W_per_m_K": [1.3, 1.4, 3.6], "isotopically_pure_conductivity_W_per_m_K": 2.1, "conductivity_in_100_nm_grains_W_per_m_K": 1.5, "conductivity_by_axis_within_one_100_nm_grain_W_per_m_K": {"a": 0.74, "b": 3.0, "c": 0.79}, "frequency_below_which_heat_is_carried_in_100_nm_grains_cm-1": {"50%": 48, "90%": 140}, "percent_of_heat_by_the_lowest_three_branches_in_100_nm_grains": 44, "lattice_thermal_diffusivity_mm2_per_s": 1.3, "isochoric_heat_capacity_MJ_per_m3_K": 1.63, "heat_carriers": {"median_free_path_nm": 27, "median_speed_km_per_s": 1.7, "median_lifetime_ps": 15, "percent_of_heat_capacity_that_carries_half_the_heat": 0.94}, "heat_carriers_along_the_best_direction": {"median_speed_km_per_s": 1.4, "median_lifetime_ps": 7.9, "percent_of_heat_capacity_that_carries_half_the_heat": 2.7}, "heat_carriers_along_the_worst_direction": {"median_speed_km_per_s": 1.5, "median_lifetime_ps": 37, "percent_of_heat_capacity_that_carries_half_the_heat": 0.11}, "frequency_below_which_heat_is_carried_cm-1": {"50%": 35, "90%": 117}, "percent_of_heat_by_frequency_cm-1": {"0 to 20": 17, "20 to 40": 41, "40 to 60": 14, "60 to 80": 8, "80 to 100": 6, "100 to 120": 5, "120 to 140": 2, "140 to 160": 1, "160 to 180": 1, "over 180": 5}, "percent_of_heat_by_branch": {"1": 20, "2": 19, "3": 19, "4": 3, "5": 3, "6": 3, "7 to 60": 32}, "modes_that_carry_the_most_heat": [{"branch": 3, "at": "q = (0, 0, 1/5)", "equivalent_wavevectors": 2, "frequency_cm-1": 24, "speed_km_per_s": 3.5, "lifetime_ps": 63, "percent_of_heat": 3.7}, {"branch": 2, "at": "q = (1/5, 0, −1/5)", "equivalent_wavevectors": 2, "frequency_cm-1": 15, "speed_km_per_s": 2.1, "lifetime_ps": 140, "percent_of_heat": 3.3}, {"branch": 3, "at": "q = (1/5, 0, 0)", "equivalent_wavevectors": 2, "frequency_cm-1": 24, "speed_km_per_s": 3.4, "lifetime_ps": 53, "percent_of_heat": 3.3}, {"branch": 1, "at": "q = (1/5, 0, 0)", "equivalent_wavevectors": 2, "frequency_cm-1": 12, "speed_km_per_s": 2.1, "lifetime_ps": 96, "percent_of_heat": 2.3}, {"branch": 3, "at": "q = (1/5, 0, −1/5)", "equivalent_wavevectors": 2, "frequency_cm-1": 22, "speed_km_per_s": 3.0, "lifetime_ps": 49, "percent_of_heat": 2.3}, {"branch": 2, "at": "q = (0, 1/13, 1/5)", "equivalent_wavevectors": 4, "frequency_cm-1": 22, "speed_km_per_s": 2.2, "lifetime_ps": 48, "percent_of_heat": 2.1}, {"branch": 1, "at": "q = (0, 0, 1/5)", "equivalent_wavevectors": 2, "frequency_cm-1": 11, "speed_km_per_s": 1.9, "lifetime_ps": 120, "percent_of_heat": 2.1}, {"branch": 3, "at": "q = (0, 1/13, 0)", "equivalent_wavevectors": 2, "frequency_cm-1": 30, "speed_km_per_s": 4.1, "lifetime_ps": 19, "percent_of_heat": 2.0}], "heat_capacity_weighted_anharmonic_linewidth_percent_of_frequency": 2.6, "cubic_forces_at_classical_thermal_displacements_percent_of_harmonic": 18, "four_phonon_percent_of_heat_carrying_phonons_scattering": 7, "tunnelling_percent_of_conductivity": 10}, "structure": {"cell": {"a": 11.186, "b": 3.8, "c": 12.283, "beta": 116.81}, "sites": [["Bi", "2e", 0.0936, 0.25, 0.388], ["In", "2e", 0.2401, 0.25, 0.7764], ["In", "2e", 0.4498, 0.25, 0.3563], ["Ga", "2e", 0.6666, 0.25, 0.9058], ["S", "2e", 0.0109, 0.25, 0.7803], ["S", "2e", 0.2381, 0.25, 0.1309], ["S", "2e", 0.4584, 0.25, 0.7336], ["S", "2e", 0.6418, 0.25, 0.0769], ["S", "2e", 0.656, 0.25, 0.5688], ["S", "2e", 0.8593, 0.25, 0.396]], "relaxed_in": "r²SCAN+rVV10", "starting_structure": "a calculated one from the Materials Project"}, "ground_state": {"method": "r²SCAN+rVV10", "program": "dft", "energy_above_hull_meV_per_atom": 0, "magnetic_order": "none"}, "notes_on_the_results": {"notes": ["The direction of the lowest principal value lies 8° from a.", "The conductivity would be 8% higher without four-phonon scattering, and 3% lower in the relaxation-time approximation.", "Our own correction for the longest sound waves, which phono3py's mesh samples poorly, gives 14% of the conductivity.", "Tunnelling isn't calculated again for the mean values without four-phonon scattering, with one isotope of each element and in grains, but is held at 0.20 W/(m K).", "By the fitted force constants, the lowest optical mode at Γ is 38 cm⁻¹, moving the atoms mostly along b, with 92% of its kinetic energy on Bi; and the lowest mode of the waves that double the cell, at q = (0, 0, 1/2), is 17 cm⁻¹, with 41% of its kinetic energy on Bi, 31% on In (18% on In2 and 13% on In1) and 23% on S. Under 40 cm⁻¹ the fit can be off by tens of cm⁻¹, and can hide a weak instability.", "A separate calculation of its harmonic spectrum, by frozen waves, found no imaginary mode at its own wavevectors."]}, "run_times": {"this_property": ["Drawing of randomly displaced supercells: 2 s on 4 vCPUs (AMD EPYC).", "r²SCAN+rVV10 single point, 74 runs: from 13 s (60 atoms, 5 k-points) to 92 s (100 atoms, 2×2×2 k-mesh) on 16 vCPUs, summing to 36 min.", "r²SCAN DFPT permittivity and Born charges with their ground state (20 atoms, 40 k-points, further k-points of its own for the field's response): 4.7 min on 4 vCPUs (Intel Xeon 6975P-C).", "phono3py and FourPhonon, phonon Boltzmann transport with three-phonon scattering and randomly sampled four-phonon processes, after a fit of force constants to given forces (20 atoms, 325 three-phonon q-points): 7.2 min on 16 vCPUs (AMD EPYC).", "Together these used 12 vCPU-hours."]}}